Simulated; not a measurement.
{"formula": "C16H16BLiO20", "space_group": "I-4", "property": "electric field gradients and quadrupole couplings", "method": {"name": "r²SCAN+rVV10", "program": "dft", "known_error": "In our tests on 74 crystals, 83 quadrupole couplings of various elements lay typically 10% from the measured ones, and within 25% four times in five, though small ones can be far off."}, "notes": ["The gradients are for atoms at rest. Vzz is the tensor's principal value of largest size. A coupling is the size of eQVzz/h, for the isotope's tabulated quadrupole moment Q (Stone, IAEA, INDC(NDS)-0833, 2021). A site's number counts its element's sites in the structure's order.", "Our tests had no ²H. Where water or a CH₃, NH₃ or NH₄ group turns, a measured coupling is an average, and can be far smaller.", "The remaining notes are on the crystal's structure and ground state.", "In a crystal of molecules, the gap in r²SCAN+rVV10 was typically 35 to 45% narrower than by G₀W₀ in our tests."], "caution": "Some of these results are doubtful; see the notes after them.", "structure": {"cell": {"a": 10.052, "c": 10.541}, "sites": [["Li", "2a", 0, 0, 0], ["H", "8g", 0.0468, 0.1779, 0.2974], ["H", "8g", 0.0798, 0.8376, 0.6126], ["H", "8g", 0.0755, 0.6945, 0.7929], ["H", "8g", 0.19, 0.8002, 0.8757], ["B", "2c", 0, 0.5, 0.25], ["C", "8g", 0.0552, 0.5526, 0.4541], ["C", "8g", 0.1498, 0.166, 0.326], ["C", "8g", 0.168, 0.8003, 0.1484], ["C", "8g", 0.1662, 0.753, 0.7858], ["O", "8g", 0.0839, 0.5808, 0.3343], ["O", "8g", 0.0767, 0.8602, 0.0996], ["O", "8g", 0.1059, 0.6003, 0.5466], ["O", "8g", 0.1623, 0.226, 0.7447], ["O", "8g", 0.1875, 0.2828, 0.3982]], "relaxed_in": "r²SCAN+rVV10", "starting_structure": "a measured one from the Crystallography Open Database"}, "values": {"sites": {"Li": {"Vzz_1e21_V_per_m2": 0.009, "asymmetry": 0.0, "isotope": "7Li", "quadrupole_coupling_size_MHz": 0.0085, "highest_NQR_line_MHz": 0.0042}, "H1": {"Vzz_1e21_V_per_m2": 2.75, "asymmetry": 0.07, "isotope": "2H", "quadrupole_coupling_size_MHz": 0.19, "highest_NQR_line_MHz": 0.146}, "H2": {"Vzz_1e21_V_per_m2": 2.73, "asymmetry": 0.07, "isotope": "2H", "quadrupole_coupling_size_MHz": 0.189, "highest_NQR_line_MHz": 0.145}, "H3": {"Vzz_1e21_V_per_m2": 2.68, "asymmetry": 0.08, "isotope": "2H", "quadrupole_coupling_size_MHz": 0.185, "highest_NQR_line_MHz": 0.142}, "H4": {"Vzz_1e21_V_per_m2": 2.71, "asymmetry": 0.08, "isotope": "2H", "quadrupole_coupling_size_MHz": 0.187, "highest_NQR_line_MHz": 0.144}, "B": {"Vzz_1e21_V_per_m2": -0.48, "asymmetry": 0.0, "Vzz_axis": "along c", "isotope": "11B", "quadrupole_coupling_size_MHz": 0.468, "highest_NQR_line_MHz": 0.234}, "C1": {"Vzz_1e21_V_per_m2": 3.38, "asymmetry": 0.92}, "C2": {"Vzz_1e21_V_per_m2": 5.18, "asymmetry": 0.27}, "C3": {"Vzz_1e21_V_per_m2": -2.54, "asymmetry": 0.74}, "C4": {"Vzz_1e21_V_per_m2": 5.34, "asymmetry": 0.33}, "O1": {"Vzz_1e21_V_per_m2": 11.3, "asymmetry": 0.03, "isotope": "17O", "quadrupole_coupling_size_MHz": 6.99, "highest_NQR_line_MHz": 2.1}, "O2": {"Vzz_1e21_V_per_m2": -12.9, "asymmetry": 0.64, "isotope": "17O", "quadrupole_coupling_size_MHz": 7.98, "highest_NQR_line_MHz": 2.24}, "O3": {"Vzz_1e21_V_per_m2": -15.2, "asymmetry": 0.13, "isotope": "17O", "quadrupole_coupling_size_MHz": 9.39, "highest_NQR_line_MHz": 2.81}, "O4": {"Vzz_1e21_V_per_m2": 15.5, "asymmetry": 0.65, "isotope": "17O", "quadrupole_coupling_size_MHz": 9.61, "highest_NQR_line_MHz": 2.69}, "O5": {"Vzz_1e21_V_per_m2": 15.6, "asymmetry": 0.7, "isotope": "17O", "quadrupole_coupling_size_MHz": 9.67, "highest_NQR_line_MHz": 2.69}}}, "ground_state": {"method": "r²SCAN+rVV10", "program": "dft", "energy_above_hull_meV_per_atom": 187, "magnetic_order": "none"}, "notes_on_the_results": {"notes": ["By Löwdin's projections, B's p orbital along the axis of Vzz holds 0.56 electrons, and the two across it 0.57 each on average. These counts move charge from anions to cations, so they compare only between sites with like neighbours, and to about 0.03 electron. In our tests an imbalance of under 0.2 electron followed the gradient poorly.", "Where the asymmetry is near 1, Vzz's sign and axis say little.", "The remaining notes are on the crystal's structure and ground state.", "Its volume ends 6% smaller than in the measured structure from which it began. The calculation leaves out thermal and zero-point expansion."]}, "run_times": {"this_property": ["r²SCAN+rVV10 single point with electric field gradients (54 atoms, 72 k-points): 16 s on 16 vCPUs (AMD EPYC).", "r²SCAN+rVV10 single point (54 atoms, 72 k-points): 42 s on 16 vCPUs (Intel Xeon).", "Together these used 15 vCPU-minutes."]}}